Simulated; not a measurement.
{"formula": "CaMoO4", "space_group": "I4_1/a", "property": "point defect", "of": {"defect": "interstitial H"}, "method": {"name": "r²SCAN supercell at one k-point, searched from several starting structures in PBEsol, corrected for its size, and set against HSE06's band edges, with the energies of the states that are stable or nearly so from a larger supercell of 144 atoms", "program": "VASP 6.6.1, with our DFT code for the band edges and the permittivity, and pydefect 0.10.1 for the correction", "known_error": "This sort of defect wasn't checked systematically, but donors' levels deeper than 0.1 eV were 0.4 eV from measured ones on average, and anion vacancies' 0.6 eV; formation energies were 0.5 eV off for Schottky and Frenkel pairs, nearly all in halides, and a like calculation of neutral oxygen vacancies was 0.8 eV off; those tests had no larger supercell."}, "notes": ["Charges from +1 to −1 were calculated, in a supercell of 60 atoms whose images lie 10.0 Å apart. There, at one mean-value k-point, away from Γ, VASP relaxed 16 defect structures with PBEsol, and then, with r²SCAN, the best at each charge that the defect held. A relaxation stops, often at its first step in the second functional, once it is predicted to gain under 4 meV more in the first or 8 meV in the second, and that gain is counted. One that runs out of steps may have up to 50 meV left. The size correction (after Kumagai and Oba) uses a static permittivity of 9.5 to 11.6 by axis.", "The remaining notes are on the crystal's structure and ground state.", "In a wide-gap oxide of Ti, V, Nb, Ta, Mo or W, the gap in r²SCAN is typically 0 to 15% below the measured edge of absorption, by our tests."], "caution": "The crystal's structure or ground state is in some doubt; see the notes after the results.", "values": {"host_band_gap_eV": 4.88, "stable_charges": [1, 0, -1], "transition_levels": [{"charges": "+1/0", "above_valence_band_eV": 3.75, "below_conduction_band_eV": 1.13}, {"charges": "0/-1", "above_valence_band_eV": 4.66, "below_conduction_band_eV": 0.22}], "formation_energy_with_fermi_level_at_valence_band_top_eV": {"+1": -1.88, "0": 1.87, "-1": 6.54}, "formation_energy_with_fermi_level_in_mid_gap_eV": 0.56, "growth_for_these_energies": {"favours_the_defect": "most", "chemical_potentials_from_elements_at_0_K_eV": {"H": -0.71}, "in_equilibrium_with": ["H₂ gas at 1000 K and 1 bar"]}, "unpaired_electrons": {"+1": 0, "0": 1, "-1": 0}, "capture_of_a_carrier": {"charge_before": 0, "captures": "hole", "zero_phonon_line_eV": 3.75, "relaxation_energy_eV": 0.91, "mean_phonon_energy_meV": 79, "huang_rhys_factor": 11.5, "classical_barrier_to_nonradiative_capture_eV": 2.23, "emission_peak_if_radiative_eV": 2.85, "emission_width_at_300_K_eV": 0.66}}, "structure": {"origin_choice": 2, "cell": {"a": 5.226, "c": 11.382}, "sites": [["Ca", "4a", 0, 0.25, 0.125], ["Mo", "4b", 0, 0.25, 0.625], ["O", "16f", 0.1505, 0.0075, 0.7098]], "relaxed_in": "r²SCAN", "starting_structure": "a measured one from the Crystallography Open Database"}, "ground_state": {"method": "r²SCAN", "program": "our DFT code", "energy_above_hull_meV_per_atom": 0, "magnetic_order": "none"}, "notes_on_the_results": {"notes": ["Aligned by the mean electrostatic potential, HSE06's valence-band top lies 0.70 eV below r²SCAN's, and its conduction-band bottom 0.38 eV above r²SCAN's, whose gap is 3.80 eV with the supercell's settings. Unless it is said below, a deep level stays put while those edges move, so its depth changes by that edge's shift.", "With r²SCAN, VASP also relaxed the states that are stable or nearly so in a larger supercell, of 144 atoms whose images lie 12.5 Å apart, and corrected them likewise. That changed their energies by −0.03 eV at +1, 0.00 eV at 0 and −0.01 eV at −1. The results include those changes, while the structures, the relaxation that follows a capture and any other state's energy are the first cell's. Counting from the valence-band top, the first cell alone gave (+1/0) at 3.72 eV; (0/−1) at 4.67 eV.", "At a charge of +1, it has 1 O at 1.04 Å. At a charge of 0, with one unpaired electron and 80% of the atoms' spin on one Mo, it has 1 O at 1.00 Å. At a charge of −1, it has 1 Mo at 1.67 Å.", "At a charge of 0 the defect can capture a hole from the valence-band top, which frees 3.75 eV. The atoms then move, by 2.3 amu^½ Å in mass-weighted distance, and give 0.91 eV to phonons, so the emission peaks at 2.85 eV. Of that relaxation, 0.31 eV is the correction for the cell's size, mostly for the ions' polarisation beyond it. The motion and its forces are only those within the cell. By the forces that set off that motion, the phonons' mean energy is 79 meV, and so the Huang–Rhys factor is 11. That makes the band 0.63 eV wide at half its height in the cold, and 0.66 eV at 300 K. The two states' parabolas cross 2.2 eV up, which is the classical barrier to capture without light. Any error in HSE06's gap passes into these energies. Stiff modes rule the phonons' mean energy, so the Huang–Rhys factor is a lower bound. The hole is taken from its band's edge, though by this method it first traps itself in this crystal, by 0.41 eV, which would lower the zero-phonon line by as much. In our tests in GaN, this method's emission peaks were 0.15 to 0.9 eV too low.", "H₂ is taken as no richer than at 1000 K and 1 bar, and all else is at 0 K. Steam and hydrogen's other gaseous compounds are counted only as solids at 0 K, so in a crystal that hydrogen reduces easily the true formation energy is higher. With the Fermi level less than 1.88 eV above the valence-band top its energy is below zero, so it would form until it had pushed the Fermi level back.", "The level (0/−1) lies inside r²SCAN's own conduction band, and would leave the gap if it moved with that edge to HSE06's. By this method, the last electron at a charge of −1 is bound hardly more deeply, if at all, than one that traps itself in the perfect crystal, which gains 0.70 eV with its self-interaction avoided. So it may belong or pass to the host, and that charge may not be stable. Only its likeliest places were calculated, so a lower one may have been missed. Only the nearest neighbours are listed, so longer bonds may be left out. In such a compound of Mo, HSE06's gap may be too wide as well as too narrow, and the levels' depths err with it. The edges' error also passes into the formation energies of charged states, and of those with a shallow or localised carrier.", "The remaining notes are on the crystal's structure and ground state.", "Learned potentials relaxed some other structures of this formula and put them higher, and DFT didn't calculate them, so one may still be lower."]}, "run_times": {"this_property": ["Our DFT code, r²SCAN single point (12 atoms, 75 k-points): 8 s on 4 vCPUs (AMD EPYC).", "Our DFT code, HSE06 single point with band energies (12 atoms, 32 k-points, bands at 2 k-points): 21 s on 16 vCPUs (AMD EPYC).", "Our DFT code, r²SCAN single point with band energies (12 atoms, 128 k-points, bands at 4 k-points): 6 s on 4 vCPUs (AMD EPYC).", "Our DFT code, r²SCAN DFPT Γ-point phonons, permittivity and Born charges with their ground state (12 atoms, 75 k-points, further k-points of its own for the field's response): 16 s on 16 vCPUs (AMD EPYC).", "pydefect, finite-size charge corrections, 19 runs: 2 to 4 s each on 4 vCPUs, summing to 44 s.", "Its runs, timed or not, include those on the perfect crystal, and any on an element, but not those behind its hull of competing phases."]}}